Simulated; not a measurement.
{"formula": "Ni3Ir2Pt2", "space_group": "C2/m", "property": "orbital make-up of the electronic states", "method": {"name": "r²SCAN, with Löwdin's projections of the states", "program": "our DFT code", "known_error": "In our tests on 61 crystals, our DFT code and VASP agreed within 0.05 eV on a centre and 1 point on a share nine times in ten, but another choice of orbitals often changes a share by 10 to 60% of itself, and typically moves a centre by 0.1 eV, or by 0.3 for an early metal's d and 0.7 for a metal's p."}, "notes": ["Our DFT code projects the states on free atoms' orbitals, made orthogonal by Löwdin's method, and our own script averages over energy, so counts and shares are approximate.", "A shell's centre is the mean energy of the middle 80% of its filled states, over all its element's atoms, and its marks are the means around their 10% and 90% points. Its count includes its share of the bonds, so a formally empty shell has one too.", "Energies are from the Fermi level, and states are counted down to −12 eV. A shell may have gaps between its marks, so its centre is a mean and needn't be a level. Weight in a distant band can pull a mark far out, and the centre too.", "Densities of states are of both spins, and are converged to about 5%, except beside narrow peaks and in dips. Those at the Fermi level are averaged over about 0.1 eV, so beside a steep edge they take in its tail.", "The rest of the states lies in shells that aren't named, such as most elements' outer s, or in no orbital, as between the atoms. Most metals' empty p shells aren't projected on, so their neighbours' counts and shares take in part of that weight.", "These states are calculated without spin–orbit coupling, which would split Ir 5d and Pt 5d.", "The remaining notes are on the crystal's structure and ground state.", "r²SCAN can give a metal moments that are too large, or that the real one lacks, and can choose the wrong order."], "structure": {"cell": {"a": 8.446, "b": 3.761, "c": 5.882, "beta": 98.62}, "sites": [["Ni", "2a", 0, 0, 0], ["Ni", "4i", 0.2885, 0, 0.8564], ["Ir", "4i", 0.1435, 0, 0.4293], ["Pt", "4i", 0.4244, 0, 0.2663]], "relaxed_in": "r²SCAN", "starting_structure": "a calculated one from the Alexandria database"}, "values": {"filled_shells": {"Ni 3d": {"electrons_per_atom": 8.7, "centre_eV": -2.19, "lower_mark_eV": -4.4, "upper_mark_eV": -0.6}, "Ir 5d": {"electrons_per_atom": 7.9, "centre_eV": -3.55, "lower_mark_eV": -6.5, "upper_mark_eV": -0.7}, "Pt 5d": {"electrons_per_atom": 8.9, "centre_eV": -3.99, "lower_mark_eV": -6.4, "upper_mark_eV": -1.0}}, "states_at_the_fermi_level_per_eV_per_atom": 1.13, "mean_states_per_eV_per_atom_in_ranges_from_the_fermi_level": {"−1.5 to 0 eV": 1.43, "−0.3 to 0 eV": 1.19, "0 to 0.3 eV": 1.14, "0 to 1.5 eV": 0.74}, "shares_at_the_fermi_level_percent": {"Ni 3d": 49, "Ir 5d": 29, "Pt 5d": 17, "the rest": 6}, "states_at_the_fermi_level_per_eV_per_atom_of_its_element": {"Ni 3d": 1.28, "Ir 5d": 1.13, "Pt 5d": 0.67}}, "ground_state": {"method": "r²SCAN", "program": "our DFT code", "energy_above_hull_meV_per_atom": 83, "magnetic_order": "ferromagnetic"}, "notes_on_the_results": {"notes": ["Within 1.5 eV of the Fermi level the density of states, per eV and atom and averaged over about 0.1 eV, is highest (1.87) at the lower end of that range. Within 1.5 eV of the Fermi level it is lowest (0.32) at the upper end of that range."]}, "run_times": {"this_property": ["Our DFT code, r²SCAN single point with density of states (7 atoms, 600 k-points, 4,332-point k-mesh for the density of states, spin-polarised): 71 s on 16 vCPUs (AMD EPYC)."]}}